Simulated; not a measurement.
{"formula": "ScMnPd2", "space_group": "P4/mmm", "property": "optical response and colour of a metal", "method": {"name": "r²SCAN", "program": "dft", "known_error": "In our tests on 21 metals, its reflectance near 633 nm missed the measured one by 4 percentage points in the median, but by 19 to 28 in copper, TiN and AuAl₂, and in an earlier test by 38 in VN."}, "notes": ["The spectrum is that of independent particles, without local fields or spin–orbit coupling. The free electrons' damping isn't calculated, but taken as 0.1 eV. The transitions between bands are smeared by 0.1 eV, and their lifetimes, which would smooth peaks and dips, are left out.", "A reflectance is a flat surface's at normal incidence, and the colour is that of its mirror reflection in daylight. They and ε are means over polarisations. The film is free-standing and has that mean ε, and the sunlight is AM1.5G. The sphere is far smaller than the wavelength, and a value for a range is a mean over photon energy. The dip is the lowest clear local minimum from 390 to 750 nm, and its place is only rough.", "These are the figures of the magnetic order that is given, and can change much with that order. The plasma energy and colour can be far off if the moments are false.", "The lowest plasmon is taken as the first energy at which ε₁ rises through zero with an ε₂ under 2, or under 5 if that zero is sharp. The strongest peak of energy loss can lie far higher. Over 8 eV ε₁ often grazes zero, so the plasmon can be many eV wide, and another zero could have counted. Its energy hasn't been tested against measurement.", "The remaining notes are on the crystal's structure and ground state.", "r²SCAN can give a metal moments that are too large, or that the real one lacks, and can choose the wrong order."], "values": {"unscreened_plasma_energy_of_free_electrons_eV": 4.48, "least_unscreened_plasma_energy_over_polarisations_eV": 3.86, "polarisation_of_plasmon_and_onset": "along c", "lowest_plasmon_eV": 10.44, "interband_onset_eV": null, "reflectance_percent": {"450 nm": 41, "550 nm": 45, "633 nm": 48, "650 nm": 49}, "permittivity_at_633_nm": {"ε1": -0.44, "ε2": 14}, "dip_in_reflectance": {"wavelength_nm": 480, "reflectance_percent": 39}, "interband_ε2": {"0.5 eV": 32, "0.75 eV": 22, "1 eV": 28, "1.25 eV": 25, "1.5 eV": 18, "2 eV": 14, "3 eV": 14, "5 eV": 9.4}, "plasmonic_quality_−ε1/ε2_at_633_nm": 0.03, "colour_CIELAB": {"L*": 73, "a*": 3, "b*": 5, "C*": 5}, "sunlight_absorbed_by_an_opaque_piece_percent": 45, "daylight_through_a_10_nm_film_percent": 35, "width_of_hyperbolic_range_eV": 0.0, "absorption_of_a_small_sphere_in_water_um2_per_um3": {"400 to 700 nm": 17, "700 to 1350 nm": 7.2}, "mean_interband_ε2_from_800_to_2500_nm": 24}, "structure": {"cell": {"a": 4.27, "c": 3.535}, "sites": [["Sc", "1a", 0, 0, 0], ["Mn", "1c", 0.5, 0.5, 0], ["Pd", "2e", 0, 0.5, 0.5]], "relaxed_in": "r²SCAN", "starting_structure": "a calculated one from the Alexandria database"}, "ground_state": {"method": "r²SCAN", "program": "dft", "energy_above_hull_meV_per_atom": 14, "magnetic_order": "antiferromagnetic"}, "notes_on_the_results": {"notes": ["The free electrons' plasma energy is 4.48 eV (3.9 across c and 5.5 along c). The plasmon is given for light polarised along c, where the crystal conducts best. That polarisation's ε₁ first rises through zero at 1.74 eV, but with an ε₂ of 11 that is too damped to count as a plasmon. The lowest zero that is sharp, or has little loss, is the plasmon at 10.44 eV.", "Up to 8 eV, the mean ε₂ of the transitions between bands has local peaks of 31 at 1.1 eV and 14 at 3.2 eV. For light polarised along c, the ε₂ of the transitions between bands is already over 1 at 0.3 eV, the lowest energy that is looked at, so no onset is given. A clear window, in which it stays under 1 just above the plasmon, is looked for only where the plasmon lies under 5 eV.", "At 633 nm, by axis, ε is −1.6 + 16i across c and 1.9 + 10i along c. Depending on the polarisation, it reflects 52% across c and 40% along c, a contrast of 13 points by the unrounded values.", "The absorption of a small sphere of it in water has no strong, clear peak between 0.5 and 5 eV, but rises to 55 μm² per μm³ by 5 eV. The sphere's plasmon needs ε₁ near −3.5 and a small ε₂.", "From 1.74 eV to 2.45 eV, ε₁ is negative for one polarisation and positive for another, and that is the widest of several such stretches. But to count as hyperbolic it has to be larger in size than ε₂ in both, and no such range is 0.05 eV wide. Within that stretch it comes nearest at 2.16 eV, where ε is −2.5 + 14i across c and 4.3 + 9.4i along c."]}, "run_times": {"this_property": ["r²SCAN single point with independent-particle optics (8 atoms, 1,620 k-points, 810-point k-mesh for the optics, 144 bands, k·p interpolation between the k-points, spin-polarised): 86 s on 16 vCPUs (Intel Xeon)."]}}